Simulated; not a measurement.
{"formula": "Rb2CrAgH6", "space_group": "P-3m1", "property": "refractive index and optical absorption", "method": {"name": "r²SCAN by independent particles, moved to HSE06's gap, without excitons, local fields, phonons or spin–orbit coupling", "program": "dft", "known_error": "We have no test on magnets, and in our tests on 54 other crystals with direct gaps over 1.2 eV, it missed the refractive index measured below the gap by 3% on average."}, "notes": ["In a magnet one shift for all transitions is crude, and those within an ion's own shell, which colour many such crystals, are missing.", "HSE06 can open a false gap in a magnetic chalcogenide, pnictide or intermetallic compound of V, Cr, Fe, Co or Ni that is really a metal, or make a real gap far too wide: in one of our tests three times the measured one.", "The onsets share the error of HSE06's gap. In our tests on 44 magnetic insulators of 3d metals, HSE06 missed the measured gap, mostly an edge of absorption, by 0.7 eV on average, and was usually too wide.", "The remaining notes are on the crystal's structure and ground state.", "r²SCAN can choose the wrong magnetic order, or give one to a crystal that really has none."], "caution": "Some of these results are doubtful; see the notes after them.", "structure": {"cell": {"a": 6.003, "c": 5.28}, "sites": [["Rb", "2d", "1/3", "2/3", 0.2379], ["Cr", "1a", 0, 0, 0], ["Ag", "1b", 0, 0, 0.5], ["H", "6i", 0.1347, 0.8653, 0.7995]], "relaxed_in": "r²SCAN", "starting_structure": "a calculated one, made by putting other elements into a structure from the Materials Project or the Crystallography Open Database and relaxing it with the learned potential PET-OMat"}, "values": {"refractive_index_at_long_wavelengths": 1.83, "electronic_permittivity": 3.36, "refractive_index_at_589_nm": 1.91, "refractive_index_at_589_nm_by_polarisation": {"across c": 1.79, "along c": 2.12}, "birefringence_at_long_wavelengths": 0.26, "birefringence_at_589_nm": 0.33, "abbe_number": 15, "onset_of_direct_absorption_at_1_per_μm_eV": 3.71, "onset_above_band_gap_eV": 0.6, "onset_of_direct_absorption_at_10_per_μm_eV": 3.99, "direct_absorption_at_589_nm_per_μm": 0, "efficiency_of_an_ideal_solar_cell_0.5_μm_thick_by_direct_absorption_percent": 0.6}, "ground_state": {"method": "r²SCAN", "program": "dft", "energy_above_hull_meV_per_atom": 47, "magnetic_order": "antiferromagnetic"}, "notes_on_the_results": {"notes": ["Every transition is moved up by 0.96 eV, which makes the least direct gap 3.38 eV, as in HSE06. The band gap in HSE06 is 3.11 eV, and without phonons nothing is absorbed between the two.", "The transition across r²SCAN's least direct gap is forbidden or nearly so: its Kane energy 2|p|²/m is under 0.01 eV. The first transition at that point whose mean Kane energy is 1 eV or more lies 1.75 eV higher.", "Direct absorption that is under 1 per μm, but can still matter in a thick piece, begins at the least direct gap of 3.38 eV.", "Some polarisation reaches 1 per μm at 3.64 eV, and at 3.82 eV all of them do, a spread of 0.18 eV. By axis, it is first reached at 3.68 eV across c and 3.82 eV along c.", "Up to 10 eV, the mean ε₂, smoothed by 0.1 eV, has peaks of 4.6 at 4.2 eV, 2.6 at 5.2 eV, 4.5 at 6.8 eV and 4.5 at 7.6 eV.", "Sunlight (AM1.5G) offers 1.3 mA/cm² above the band gap of 3.11 eV, of which a film 500 nm thick on a mirror, with no reflection at its front, absorbs 0.2 by direct transitions. With only the radiative loss of a perfect absorber with that gap, a film's efficiency would be 0.6%.", "The order of its spins splits polarisations that the given structure makes alike, so the spread of the onsets is unsure, and the birefringence may owe something to that order.", "The remaining notes are on the crystal's structure and ground state.", "Without a U, the gap in r²SCAN of a compound with moments on an open d shell can be several times too narrow."]}, "run_times": {"this_property": ["HSE06 single point with band energies (20 atoms, 24 k-points, bands at 5 k-points, spin-polarised): 38 s on 16 vCPUs (Intel Xeon).", "r²SCAN single point with independent-particle optics (20 atoms, 126 k-points, 135 bands, k·p interpolation between the k-points, spin-polarised): 34 s on 16 vCPUs (AMD EPYC).", "r²SCAN single point with independent-particle optics (20 atoms, 126 k-points, 1 k-point for the optics, 41 empty bands, spin-polarised): 28 s on 16 vCPUs (Intel Xeon).", "Together these used 27 vCPU-minutes."]}}